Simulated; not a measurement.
{"formula": "Hf3MnRh2", "space_group": "P4/mmm", "property": "optical response and colour of a metal", "method": {"name": "r²SCAN", "program": "dft", "known_error": "In our tests on 21 metals, its reflectance near 633 nm missed the measured one by 4 percentage points in the median, but by 19 to 28 in copper, TiN and AuAl₂, and in an earlier test by 38 in VN."}, "notes": ["The spectrum is that of independent particles, without local fields or spin–orbit coupling. The free electrons' damping isn't calculated, but taken as 0.1 eV. The transitions between bands are smeared by 0.1 eV, and their lifetimes, which would smooth peaks and dips, are left out.", "A reflectance is a flat surface's at normal incidence, and the colour is that of its mirror reflection in daylight. They and ε are means over polarisations. The film is free-standing and has that mean ε, and the sunlight is AM1.5G. The sphere is far smaller than the wavelength, and a value for a range is a mean over photon energy.", "The lowest plasmon is taken as the first energy at which ε₁ rises through zero with an ε₂ under 2, or under 5 if that zero is sharp. The strongest peak of energy loss can lie far higher. Over 8 eV ε₁ often grazes zero, so the plasmon can be many eV wide, and another zero could have counted. Its energy hasn't been tested against measurement."], "structure": {"cell": {"a": 3.237, "c": 9.527}, "sites": [["Hf", "1a", 0, 0, 0], ["Hf", "2g", 0, 0, 0.3417], ["Mn", "1d", 0.5, 0.5, 0.5], ["Rh", "2h", 0.5, 0.5, 0.1643]], "relaxed_in": "r²SCAN", "starting_structure": "a calculated one from the Alexandria database"}, "values": {"unscreened_plasma_energy_of_free_electrons_eV": 4.64, "least_unscreened_plasma_energy_over_polarisations_eV": 3.2, "polarisation_of_plasmon_and_onset": "across c", "lowest_plasmon_eV": 12.88, "interband_onset_eV": null, "reflectance_percent": {"450 nm": 47, "550 nm": 47, "633 nm": 48, "650 nm": 48}, "permittivity_at_633_nm": {"ε1": 4.4, "ε2": 17}, "interband_ε2": {"0.5 eV": 36, "0.75 eV": 25, "1 eV": 22, "1.25 eV": 24, "1.5 eV": 23, "2 eV": 17, "3 eV": 17, "5 eV": 13}, "colour_CIELAB": {"L*": 74, "a*": 2, "b*": -1, "C*": 2}, "sunlight_absorbed_by_an_opaque_piece_percent": 45, "daylight_through_a_10_nm_film_percent": 26, "width_of_hyperbolic_range_eV": 0.0, "absorption_of_a_small_sphere_in_water_um2_per_um3": {"400 to 700 nm": 13, "700 to 1350 nm": 6.1}, "mean_interband_ε2_from_800_to_2500_nm": 25}, "ground_state": {"method": "r²SCAN", "program": "dft", "energy_above_hull_meV_per_atom": 29, "magnetic_order": "none"}, "notes_on_the_results": {"notes": ["The free electrons' plasma energy is 4.64 eV (5.2 across c and 3.2 along c). The plasmon is given for light polarised across c, where the crystal conducts best. That polarisation's ε₁ first rises through zero at 1.22 eV, but with an ε₂ of 21 that is too damped to count as a plasmon. The lowest zero that is sharp, or has little loss, is the plasmon at 12.88 eV.", "For light polarised across c, the ε₂ of the transitions between bands is already over 1 at 0.3 eV, the lowest energy that is looked at, so no onset is given. A clear window, in which it stays under 1 just above the plasmon, is looked for only where the plasmon lies under 5 eV.", "At 633 nm, depending on the polarisation, it reflects 49% across c and 46% along c, a contrast of 4 points by the unrounded values.", "The absorption of a small sphere of it in water has no strong, clear peak between 0.5 and 5 eV, but rises to 38 μm² per μm³ by 5 eV. The sphere's plasmon needs ε₁ near −3.5 and a small ε₂.", "From 3.37 eV to 3.88 eV, ε₁ is negative for one polarisation and positive for another, and that is the widest of several such stretches. But to count as hyperbolic it has to be larger in size than ε₂ in both, and no such range is 0.05 eV wide. Within that stretch it comes nearest at 3.64 eV, where ε is 1.9 + 14i across c and −2.1 + 13i along c."]}, "run_times": {"this_property": ["r²SCAN single point with independent-particle optics (6 atoms, 588 k-points, 147-point k-mesh for the optics, 127 bands, k·p interpolation between the k-points): 74 s on 4 vCPUs (AMD EPYC)."]}}